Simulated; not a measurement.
{"formula": "K3La3CeSe8", "space_group": "R-3m", "property": "electric field gradients and quadrupole couplings", "method": {"name": "r²SCAN+rVV10", "program": "dft", "known_error": "In our tests on 74 crystals, 83 quadrupole couplings of various elements lay typically 10% from the measured ones, and within 25% four times in five, though small ones can be far off."}, "notes": ["The gradients are for atoms at rest. Vzz is the tensor's principal value of largest size. A coupling is the size of eQVzz/h, for the isotope's tabulated quadrupole moment Q (Stone, IAEA, INDC(NDS)-0833, 2021). A site's number counts its element's sites in the structure's order.", "Spin–orbit coupling is left out, which can move the gradients at and beside Ce. In our tests it moved some heavy elements' by next to nothing, and Bi's in Bi₂Se₃ by over half.", "The remaining notes are on the crystal's structure and ground state.", "r²SCAN leaves the 4f electron of trivalent Ce at the Fermi level, which can make an insulator a metal. A partly filled 4f shell has several states in r²SCAN, and a calculation can end in one that is up to 0.1 eV per atom above the lowest.", "The gap in r²SCAN+rVV10 is typically 20 to 30% too narrow, by our tests."], "caution": "Some of these results are doubtful; see the notes after them.", "values": {"sites": {"K": {"Vzz_1e21_V_per_m2": -1.01, "asymmetry": 0.08, "isotope": "39K", "quadrupole_coupling_size_MHz": 1.47, "highest_NQR_line_MHz": 0.736}, "La": {"Vzz_1e21_V_per_m2": 5.49, "asymmetry": 0.31, "Vzz_axis": "at 71° to its shortest bond (to Se)", "isotope": "139La", "quadrupole_coupling_size_MHz": 27.4, "highest_NQR_line_MHz": 5.81}, "Ce": {"Vzz_1e21_V_per_m2": 6.08, "asymmetry": 0.0}, "Se1": {"Vzz_1e21_V_per_m2": 1.51, "asymmetry": 0.0}, "Se2": {"Vzz_1e21_V_per_m2": 1.43, "asymmetry": 0.9}}}, "structure": {"cell": {"a": 8.747, "c": 22.723}, "sites": [["K", "9d", 0.5, 0, 0.5], ["La", "9e", 0.5, 0, 0], ["Ce", "3a", 0, 0, 0], ["Se", "6c", 0, 0, 0.2614], ["Se", "18h", 0.1594, 0.8406, 0.0686]], "relaxed_in": "r²SCAN+rVV10", "starting_structure": "a calculated one from the Alexandria database"}, "ground_state": {"method": "r²SCAN+rVV10", "program": "dft", "energy_above_hull_meV_per_atom": 47, "magnetic_order": "none"}, "notes_on_the_results": {"notes": ["Where the asymmetry is near 1, Vzz's sign and axis say little.", "The remaining notes are on the crystal's structure and ground state.", "Its Ce comes out tetravalent, with no moment, which is doubtful in a compound without N, O, F or Cl: in our tests Ce was trivalent in all 30 such compounds that had a gap and a measured structure, though most of their formulas ask for that. So the real crystal, if it exists, may have moments on Ce, and then a narrower gap or none, whatever the method's usual error."]}, "run_times": {"this_property": ["r²SCAN+rVV10 single point with electric field gradients (15 atoms, 108 k-points): 54 s on 16 vCPUs (Intel Xeon)."]}}